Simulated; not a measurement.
{"material": "amorphous Mg₅₅Al₃₃Ti₇Si₅ oxide", "family": "silicate, aluminate and oxynitride glasses", "design": {"Al": 33, "Mg": 55, "Sr": 0, "La": 0, "Y": 0, "Sc": 0, "Ta": 0, "Ti": 7, "nitrogen": 0}, "nominal_atomic_percent": {"Mg": 24.07, "Al": 14.44, "Ti": 3.06, "Si": 2.19, "O": 56.24}, "method": "A learned potential (a NEP fitted to r²SCAN) cooled 16 melts of about 401 atoms from 3442 K at 7 K/ps in LAMMPS. Anions were kept from pairing in the melts, and any percentage of N in the name is of the anions. The densities and neighbours are the potential's, at 300 K, over the 16 that stayed amorphous. The mean coordination counts the anions around a cation, which lie within 2.4 Å of Al, 2.7 Å of Mg, 2.1 Å of Si and 2.55 Å of Ti. The neighbours are counted in the same way. The rest are means over small cells, which the potential quenched faster. r²SCAN in the DFT code relaxed the atoms without spin, in a cell whose volume the potential had set, and HSE06 was run on the result. A gap lies between a cell's highest filled and lowest empty levels at Γ, so tail and defect states count. The formation energy is from the elements' crystals and O₂ and N₂ molecules, with no correction. The quench is many orders of magnitude faster than any real melt's, and the glass has no hydrogen or pores, so a deposited film may be denser or lighter. This composition may crystallise or unmix when it is really melted.", "check_against_measurements": {"summary": "This method's density was compared with 56 measurements on bulk silicate, aluminate and oxynitride glasses, of which 23 were new after the potential's last refit. It was 4% low on average and 11% low at worst, in the only glass with Ta, and a change between two glasses was off by 3.7% (root mean square). Only one glass had Ti, and every one with nitrogen also had Mg, Sr, Sc, Y or La. The number density is the same quantity over the known mean mass, so it has the same errors. No deposited film was compared, and nor was any gap, formation energy or coordination number.", "properties": {"density": {"bar": "met", "least_change_taken_as_resolved": "8%"}, "number density": {"bar": "met", "least_change_taken_as_resolved": "8%"}}}, "density_g_per_cm3": {"mean": 2.966, "standard_error": 0.01}, "atoms_per_nm3": {"mean": 85.781, "standard_error": 0.295}, "mean_coordination": {"mean": 4.664, "standard_error": 0.015}, "formation_energy_ev_per_atom": {"mean": -2.965, "standard_error": 0.004}, "r2scan_gap_ev": {"mean": 3.353, "standard_error": 0.159}, "hse06_gap_ev": {"mean": 4.68, "standard_error": 0.156}, "each_glass_density_g_per_cm3": [2.976, 2.899, 2.988, 3.013, 2.954, 2.999, 2.914, 2.888, 2.98, 3.002, 2.955, 2.922, 3.004, 2.972, 3.009, 2.985], "neighbours": {"Al": {"O": {"number": 4.198, "distance_angstrom": 1.797}}, "Mg": {"O": {"number": 4.94, "distance_angstrom": 2.094}}, "Si": {"O": {"number": 4.0, "distance_angstrom": 1.638}}, "Ti": {"O": {"number": 5.168, "distance_angstrom": 1.954}}}, "small_cells": {"asked": 6, "relaxed": 6, "with_hse06": 6, "whose_relaxation_ended_early": 0, "with_crystalline_order": 0}, "run_times": ["a learned potential's quench at 7 K/ps in LAMMPS, 4 melts to a run, 4 runs (400 to 402 atoms): 3,496 to 4,236 s each on 4 vCPUs (AMD EPYC).", "a learned potential's quench of 6 small cells in LAMMPS (80 atoms): 258 s on 4 vCPUs (AMD EPYC).", "r²SCAN relaxation, 6 runs (78 to 82 atoms): 31 to 88 s each on 16 vCPUs (AMD EPYC, Intel Xeon).", "r²SCAN single point, 6 runs (78 to 82 atoms): 6 to 10 s each on 16 vCPUs (AMD EPYC).", "HSE06 single point, 6 runs (78 to 82 atoms): 16 to 28 s each on 16 vCPUs (AMD EPYC)."]}